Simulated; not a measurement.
{"formula": "Ca3Au", "space_group": "Pnma", "property": "Bader charges", "method": {"name": "r²SCAN, with Bader's analysis of the density", "program": "our DFT code", "known_error": "In our tests on over 100 crystals, our DFT code's and VASP's mean charges of an element differed by 0.01 e in the median, and by about 0.3 e at most, in perchlorates, where our DFT code's match a calculation with all the electrons."}, "notes": ["A Bader charge is not an oxidation state: in a salt it's usually smaller, and in an alloy it also counts how the atoms share the space.", "Our own script averages the atoms' charges, and gives any maximum of the density on a bond between two like atoms of a non-metal or metalloid to those atoms.", "Electrons between the atoms, as in an electride, count as an atom's unless the density has a maximum there.", "The values leave out spin–orbit coupling."], "structure": {"cell": {"a": 7.765, "b": 9.936, "c": 6.831}, "sites": [["Ca", "4c", 0.0367, 0.25, 0.1449], ["Ca", "8d", 0.1732, 0.0654, 0.6655], ["Au", "4c", 0.3774, 0.25, 0.9523]], "relaxed_in": "r²SCAN", "starting_structure": "a measured one from the Crystallography Open Database"}, "values": {"mean_charges_e": {"Ca": 1.08, "Au": -3.24}, "mean_basin_volumes_Å3": {"Ca": 21.9, "Au": 65.9}}, "ground_state": {"method": "r²SCAN", "program": "our DFT code", "energy_above_hull_meV_per_atom": 1, "magnetic_order": "none"}, "run_times": {"this_property": ["Our DFT code, r²SCAN single point with Bader charges (16 atoms, 180 k-points): 19 s on 16 vCPUs (AMD EPYC)."]}}